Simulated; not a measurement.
{"material": "amorphous Al₀.₉Sr₀.₁O₁.₄₅ on Si", "family": "amorphous insulators on silicon, germanium and other cubic channels", "design": {"channel": "Si", "host": "Al", "guest": "Sr", "share": 0.1, "nitrogen": 0}, "what": "one periodic stack of amorphous Al₀.₉Sr₀.₁O₁.₄₅ and Si(001), with two interfaces", "formula": "Al48Sr5O93Si88", "method": "A stack is periodic, with two abrupt interfaces on Si(001), and has no native oxide, interlayer, hydrogen or fixed charge. The insulator has just enough extra anions to take the electrons of the faces' cut bonds. The insulator was melted and quenched between the faces by the learned potential PET-MAD, with every mass set to 25 u, under restraints that keep the channel whole, its back bonds free of anions, the anions apart and the film unpolarised. Then r²SCAN relaxed it for up to about eight steps at one k-point, with the channel's inner planes held, and lined up the two sides by the potentials at their atoms. The insulator's edges are medians over 6 cells of the glass alone, which PET-MAD quenched and r²SCAN relaxed. They are from PBE0 with 1/ε∞ of exact exchange, in one snapshot of PET-MAD's zero-point and 300 K vibrations. The channel's edges are HSE06's at r²SCAN's lattice, with the valence edge raised as spin–orbit coupling raises r²SCAN's. The code is our DFT code, but for the channel's lattice and spin–orbit shift and the glass's ε∞, which are VASP's.", "check_against_measurements": {"summary": "This method failed its check, against internal photoemission from one group on 12 channels and photoemission from seven groups on silicon. Between channels, a change in the insulator's conduction edge over the channel's valence edge was 0.68 eV off (root mean square), where 0.5 was allowed and predicting no change gives 0.70. A change of insulator was 0.69 eV off for electrons, against 0.64, and 0.87 for holes, against 0.92. Without silica, both were about twice as far off as predicting no change. Against internal photoemission, the conduction edges of insulators other than silica lay 0.5 eV too low on silicon, on average, and 0.5 eV too high on germanium. Barriers for holes were 0.7 eV too high on average, and Al₂O₃'s and HfO₂'s on silicon 0.9 to 2.3 eV too high. Nine of the alloy channels weren't compared, SiGe among them. The channel's gap, which the barrier for electrons subtracts, is unchecked, as are the density, the permittivity and the bonds.", "properties": {}}, "caveats": ["The potential feels no long-range field, and it sets where the ions near the interface end up, and so the interface's dipole. Melting eight pairs again in r²SCAN moved their mean barriers by up to 0.7 eV, and the standard errors leave that out.", "A stack has a gap if r²SCAN gives it over 0.3 eV at its one k-point. The others are averaged in, and the mean is unsound if they are the majority.", "By our own rule, a cell is partly crystallised if its cations' strongest Bragg peak is over half a perfect crystal's. Glassy ones have 0.15 to 0.4 of it, and some lie between.", "The hybrid's gaps of these glasses can miss those of real films by about 2 eV either way. Silica's is 9.9 eV against a measured 8.9 (Afanas'ev and Stesmans, 2000)."], "why_null": "On silicon, melts by this potential put the conduction edges of Al₂O₃, AlN and ZrO₂ 0.9 to 1.7 eV below those from internal photoemission, so such melts' barriers are left null where the cations are mostly Al or mostly Zr.", "against_photoemission": "This very pair wasn't compared. In the check's Al₂O₃ on Si, the insulator's conduction edge over the channel's valence edge is 1.37 eV below the median of 4 series of measurements (whose values span 0.6 eV), and the barrier for holes is 1.87 eV above the median of 6 series of measurements (whose values span 1.0 eV). This design may miss by another amount.", "this_stack": {"electron_barrier_ev": null, "hole_barrier_ev": null, "r2scan_gap_at_one_k_point_ev": 1.306}, "mean_of_all_stacks": {"electron_barrier_ev": null, "hole_barrier_ev": null, "percent_with_a_gap": 100.0}, "partly_crystallised": false, "strongest_bragg_peak_of_the_cations": 0.179, "mean_atom_of_the_channel_faces": {"bonds_to_insulator_anions": 2.0, "bonds_to_insulator_cations": 0.062, "bonds_along_the_face": 0.0, "share_with_under_four_bonds": 0.0}, "largest_force_left_ev_angstrom": 0.037, "quench_ps": 13.8, "structure_from_learned_potential": {"lattice_angstrom": [[10.88, 0.0, 0.0], [0.0, 10.88, 0.0], [0.0, 0.0, 31.463]], "sites_fractional": [["Si", 0.0181, 0.0202, 0.4305], ["Si", 0.2236, 0.2284, 0.4265], ["Si", 0.0208, 0.5003, 0.4234], ["Si", 0.2186, 0.7249, 0.4307], ["Si", 0.5006, 0.0242, 0.4383], ["Si", 0.7177, 0.2296, 0.4376], ["Si", 0.5243, 0.5335, 0.4328], ["Si", 0.7378, 0.7349, 0.4379], ["Si", 0.1277, 0.3682, 0.3803], ["Si", 0.3751, 0.1239, 0.3886], ["Si", 0.1217, 0.8749, 0.3884], ["Si", 0.3769, 0.6315, 0.3899], ["Si", 0.6219, 0.377, 0.3926], ["Si", 0.8676, 0.1287, 0.3923], ["Si", 0.6213, 0.8797, 0.3961], ["Si", 0.8713, 0.6244, 0.3909], ["Si", 0.991, 0.2447, 0.3443], ["Si", 0.2506, 0.9975, 0.3458], ["Si", 0.9964, 0.7487, 0.3461], ["Si", 0.2572, 0.5032, 0.3445], ["Si", 0.4998, 0.2526, 0.3468], ["Si", 0.7471, 0.9987, 0.3486], ["Si", 0.5026, 0.7561, 0.3476], ["Si", 0.7482, 0.4977, 0.3472], ["Si", 0.125, 0.125, 0.3026], ["Si", 0.375, 0.375, 0.3026], ["Si", 0.125, 0.625, 0.3026], ["Si", 0.375, 0.875, 0.3026], ["Si", 0.625, 0.125, 0.3026], ["Si", 0.875, 0.375, 0.3026], ["Si", 0.625, 0.625, 0.3026], ["Si", 0.875, 0.875, 0.3026], ["Si", 0.0, 0.0, 0.2593], ["Si", 0.25, 0.25, 0.2593], ["Si", 0.0, 0.5, 0.2593], ["Si", 0.25, 0.75, 0.2593], ["Si", 0.5, 0.0, 0.2593], ["Si", 0.75, 0.25, 0.2593], ["Si", 0.5, 0.5, 0.2593], ["Si", 0.75, 0.75, 0.2593], ["Si", 0.125, 0.375, 0.2161], ["Si", 0.375, 0.125, 0.2161], ["Si", 0.125, 0.875, 0.2161], ["Si", 0.375, 0.625, 0.2161], ["Si", 0.625, 0.375, 0.2161], ["Si", 0.875, 0.125, 0.2161], ["Si", 0.625, 0.875, 0.2161], ["Si", 0.875, 0.625, 0.2161], ["Si", 0.0, 0.25, 0.1729], ["Si", 0.25, 0.0, 0.1729], ["Si", 0.0, 0.75, 0.1729], ["Si", 0.25, 0.5, 0.1729], ["Si", 0.5, 0.25, 0.1729], ["Si", 0.75, 0.0, 0.1729], ["Si", 0.5, 0.75, 0.1729], ["Si", 0.75, 0.5, 0.1729], ["Si", 0.125, 0.125, 0.1297], ["Si", 0.375, 0.375, 0.1297], ["Si", 0.125, 0.625, 0.1297], ["Si", 0.375, 0.875, 0.1297], ["Si", 0.625, 0.125, 0.1297], ["Si", 0.875, 0.375, 0.1297], ["Si", 0.625, 0.625, 0.1297], ["Si", 0.875, 0.875, 0.1297], ["Si", 0.0014, 0.9953, 0.088], ["Si", 0.2562, 0.2536, 0.0849], ["Si", 1.0, 0.5037, 0.0845], ["Si", 0.2528, 0.7492, 0.0851], ["Si", 0.497, 0.0015, 0.0856], ["Si", 0.7478, 0.2531, 0.0854], ["Si", 0.4999, 0.4952, 0.0837], ["Si", 0.7536, 0.749, 0.0857], ["Si", 0.1395, 0.3895, 0.0421], ["Si", 0.3817, 0.131, 0.0392], ["Si", 0.1275, 0.8785, 0.0429], ["Si", 0.3742, 0.6215, 0.0402], ["Si", 0.63, 0.3773, 0.0369], ["Si", 0.8732, 0.1168, 0.0468], ["Si", 0.6231, 0.8725, 0.0447], ["Si", 0.8785, 0.6312, 0.0387], ["Si", 0.0192, 0.2374, 0.0134], ["Si", 0.2284, 0.0265, 0.0008], ["Si", 0.024, 0.745, 0.9956], ["Si", 0.2322, 0.5366, 0.9885], ["Si", 0.5342, 0.224, 0.9926], ["Si", 0.7339, 0.0079, 0.0019], ["Si", 0.5221, 0.728, 0.001], ["Si", 0.7363, 0.5265, 0.9932], ["O", 0.3273, 0.8339, 0.8817], ["O", 0.881, 0.7832, 0.7693], ["O", 0.7844, 0.603, 0.5702], ["O", 0.4546, 0.615, 0.879], ["O", 0.1231, 0.1233, 0.4409], ["O", 0.7877, 0.4906, 0.9468], ["O", 0.963, 0.088, 0.9215], ["O", 0.281, 0.5117, 0.9404], ["O", 0.6782, 0.6337, 0.7405], ["O", 0.6128, 0.1235, 0.45], ["O", 0.3677, 0.5866, 0.736], ["Al", 0.6525, 0.416, 0.6651], ["Al", 0.2091, 0.5322, 0.7431], ["O", 0.0291, 0.4266, 0.6534], ["O", 0.4239, 0.0073, 0.7507], ["Al", 0.0351, 0.5804, 0.6639], ["O", 0.8279, 0.4413, 0.755], ["Al", 0.527, 0.5636, 0.7516], ["O", 0.2213, 0.179, 0.9109], ["Al", 0.8027, 0.6557, 0.6233], ["O", 0.7867, 0.3083, 0.8282], ["O", 0.1739, 0.1956, 0.8225], ["O", 0.8523, 0.8876, 0.8786], ["Al", 0.1843, 0.2832, 0.8692], ["Sr", 0.8227, 0.2167, 0.735], ["Al", 0.8188, 0.462, 0.8122], ["O", 0.1112, 0.9222, 0.6194], ["Al", 0.4898, 0.8926, 0.718], ["Al", 0.532, 0.2672, 0.5797], ["Sr", 0.4536, 0.921, 0.8233], ["O", 0.3843, 0.2604, 0.7795], ["O", 0.4665, 0.496, 0.4773], ["Al", 0.0168, 0.7475, 0.7397], ["Al", 0.1969, 0.2691, 0.5737], ["O", 0.3035, 0.3968, 0.858], ["O", 0.4257, 0.9912, 0.4808], ["O", 0.1746, 0.6025, 0.6914], ["O", 0.6294, 0.6317, 0.985], ["O", 0.9202, 0.833, 0.5533], ["O", 0.1135, 0.6446, 0.7701], ["Al", 0.703, 0.7793, 0.7704], ["Al", 0.6887, 0.9086, 0.6692], ["O", 0.2267, 0.5147, 0.513], ["O", 0.4655, 0.2046, 0.6963], ["O", 0.1196, 0.6093, 0.436], ["O", 0.9809, 0.8049, 0.9499], ["O", 0.7618, 0.0453, 0.6579], ["Al", 0.271, 0.0207, 0.9036], ["O", 0.0468, 0.3195, 0.8925], ["Sr", 0.8593, 0.649, 0.8975], ["O", 0.735, 0.7859, 0.6406], ["Al", 0.2145, 0.8774, 0.6647], ["O", 0.4457, 0.391, 0.5568], ["Al", 0.4005, 0.4814, 0.6045], ["Al", 0.4256, 0.3598, 0.8223], ["Sr", 0.8325, 0.2955, 0.9099], ["O", 0.1875, 0.0945, 0.7514], ["O", 0.1665, 0.7382, 0.5623], ["Al", 0.7011, 0.9313, 0.8672], ["O", 0.7483, 0.2672, 0.4876], ["O", 0.6268, 0.1659, 0.7745], ["Al", 0.1225, 0.0399, 0.8166], ["O", 0.2903, 0.756, 0.6375], ["Al", 0.9131, 0.9415, 0.9286], ["Al", 0.3218, 0.7616, 0.5809], ["Al", 0.0689, 0.619, 0.8235], ["O", 0.9406, 0.6413, 0.7053], ["O", 0.9719, 0.0126, 0.8019], ["Al", 0.3049, 0.5425, 0.8865], ["Al", 0.4473, 0.0844, 0.658], ["Al", 0.5179, 0.169, 0.8945], ["O", 0.2016, 0.6364, 0.8564], ["O", 0.5124, 0.2495, 0.9419], ["O", 0.4002, 0.5398, 0.6566], ["O", 0.5024, 0.4882, 0.8019], ["O", 0.7043, 0.2443, 0.5752], ["Al", 0.4241, 0.3771, 0.6837], ["Al", 0.4009, 0.0341, 0.5347], ["Al", 0.5623, 0.6123, 0.8351], ["Al", 0.9027, 0.8775, 0.8191], ["O", 0.5379, 0.1443, 0.6182], ["O", 0.748, 0.0206, 0.5255], ["Al", 0.4571, 0.767, 0.9053], ["Al", 0.1861, 0.816, 0.8531], ["O", 0.2336, 0.7556, 0.4806], ["Al", 0.2196, 0.2457, 0.7703], ["Al", 0.3271, 0.6596, 0.6838], ["O", 0.119, 0.8628, 0.713], ["Al", 0.7029, 0.1679, 0.6295], ["O", 0.7267, 0.8938, 0.8125], ["O", 0.3433, 0.8218, 0.7119], ["O", 0.7385, 0.2841, 0.666], ["O", 0.1713, 0.3974, 0.7678], ["Al", 0.8562, 0.9217, 0.5099], ["Sr", 0.8756, 0.3967, 0.5382], ["Al", 0.1999, 0.0583, 0.6098], ["Al", 0.1635, 0.3439, 0.6508], ["O", 0.4128, 0.0615, 0.8804], ["Al", 0.6643, 0.2094, 0.8266], ["O", 0.2585, 0.391, 0.6053], ["O", 0.5444, 0.7228, 0.7925], ["O", 0.7907, 0.7738, 0.4875], ["O", 0.1201, 0.6356, 0.9819], ["Al", 0.0708, 0.2008, 0.9335], ["O", 0.6616, 0.0945, 0.8697], ["O", 0.5152, 0.1557, 0.5364], ["O", 0.1233, 0.1379, 0.9902], ["O", 0.0039, 0.4159, 0.4663], ["O", 0.2272, 0.8968, 0.8001], ["O", 0.1485, 0.9732, 0.8688], ["O", 0.6414, 0.1194, 0.9882], ["O", 0.5256, 0.3779, 0.63], ["O", 0.4575, 0.7787, 0.9589], ["Al", 0.1421, 0.3857, 0.4942], ["Al", 0.3873, 0.5081, 0.523], ["Al", 0.861, 0.6902, 0.5322], ["O", 0.5254, 0.9471, 0.6674], ["O", 0.9752, 0.6804, 0.6233], ["O", 0.5872, 0.8276, 0.8805], ["O", 0.966, 0.9629, 0.4739], ["O", 0.649, 0.8709, 0.726], ["O", 0.2945, 0.0242, 0.6545], ["O", 0.6365, 0.6275, 0.4466], ["O", 0.9718, 0.2921, 0.9689], ["O", 0.2575, 0.3014, 0.4697], ["Al", 0.8055, 0.5601, 0.7184], ["O", 0.0262, 0.7723, 0.8387], ["Al", 0.2436, 0.9414, 0.7467], ["O", 0.3756, 0.9046, 0.5663], ["O", 0.2653, 0.9698, 0.9559], ["Al", 0.4823, 0.1631, 0.75], ["O", 0.7595, 0.5371, 0.6622], ["O", 0.9519, 0.5218, 0.8358], ["Al", 0.1436, 0.6578, 0.5133], ["O", 0.0848, 0.3141, 0.5392], ["O", 0.2732, 0.1244, 0.5632], ["O", 0.7166, 0.5715, 0.8383], ["O", 0.5344, 0.2786, 0.8521], ["Al", 0.0397, 0.7992, 0.5905], ["O", 0.2686, 0.3451, 0.6922], ["O", 0.5565, 0.4372, 0.7118], ["O", 0.3923, 0.6147, 0.5683], ["O", 0.7765, 0.9456, 0.958], ["O", 0.1319, 0.2022, 0.6217], ["Al", 0.6756, 0.1572, 0.5233], ["O", 0.9893, 0.6121, 0.5166]]}, "structure_after_r2scan": {"lattice_angstrom": [[10.88, 0.0, 0.0], [0.0, 10.88, 0.0], [0.0, 0.0, 31.463]], "sites_fractional": [["Si", 0.0185, 0.0172, 0.4315], ["Si", 0.2242, 0.2249, 0.4271], ["Si", 0.0208, 0.4989, 0.4245], ["Si", 0.219, 0.7227, 0.4324], ["Si", 0.5014, 0.0184, 0.438], ["Si", 0.7166, 0.2248, 0.4374], ["Si", 0.5237, 0.5297, 0.4336], ["Si", 0.7366, 0.7297, 0.4373], ["Si", 0.129, 0.3676, 0.3814], ["Si", 0.376, 0.122, 0.3892], ["Si", 0.1222, 0.8723, 0.3895], ["Si", 0.3762, 0.629, 0.3911], ["Si", 0.6207, 0.3742, 0.393], ["Si", 0.8681, 0.1259, 0.393], ["Si", 0.6225, 0.8767, 0.3962], ["Si", 0.8719, 0.6218, 0.3912], ["Si", 0.9914, 0.2449, 0.3448], ["Si", 0.2499, 0.9963, 0.346], ["Si", 0.9969, 0.7478, 0.3463], ["Si", 0.2564, 0.5025, 0.3447], ["Si", 0.499, 0.2509, 0.3466], ["Si", 0.747, 0.998, 0.3484], ["Si", 0.5014, 0.7539, 0.3477], ["Si", 0.7476, 0.4962, 0.3472], ["Si", 0.125, 0.125, 0.3026], ["Si", 0.375, 0.375, 0.3026], ["Si", 0.125, 0.625, 0.3026], ["Si", 0.375, 0.875, 0.3026], ["Si", 0.625, 0.125, 0.3026], ["Si", 0.875, 0.375, 0.3026], ["Si", 0.625, 0.625, 0.3026], ["Si", 0.875, 0.875, 0.3026], ["Si", 0.0, 0.0, 0.2593], ["Si", 0.25, 0.25, 0.2593], ["Si", 0.0, 0.5, 0.2593], ["Si", 0.25, 0.75, 0.2593], ["Si", 0.5, 0.0, 0.2593], ["Si", 0.75, 0.25, 0.2593], ["Si", 0.5, 0.5, 0.2593], ["Si", 0.75, 0.75, 0.2593], ["Si", 0.125, 0.375, 0.2161], ["Si", 0.375, 0.125, 0.2161], ["Si", 0.125, 0.875, 0.2161], ["Si", 0.375, 0.625, 0.2161], ["Si", 0.625, 0.375, 0.2161], ["Si", 0.875, 0.125, 0.2161], ["Si", 0.625, 0.875, 0.2161], ["Si", 0.875, 0.625, 0.2161], ["Si", 0.0, 0.25, 0.1729], ["Si", 0.25, 0.0, 0.1729], ["Si", 0.0, 0.75, 0.1729], ["Si", 0.25, 0.5, 0.1729], ["Si", 0.5, 0.25, 0.1729], ["Si", 0.75, 0.0, 0.1729], ["Si", 0.5, 0.75, 0.1729], ["Si", 0.75, 0.5, 0.1729], ["Si", 0.125, 0.125, 0.1297], ["Si", 0.375, 0.375, 0.1297], ["Si", 0.125, 0.625, 0.1297], ["Si", 0.375, 0.875, 0.1297], ["Si", 0.625, 0.125, 0.1297], ["Si", 0.875, 0.375, 0.1297], ["Si", 0.625, 0.625, 0.1297], ["Si", 0.875, 0.875, 0.1297], ["Si", 0.001, 0.996, 0.0881], ["Si", 0.2559, 0.2538, 0.085], ["Si", 0.9999, 0.5042, 0.0849], ["Si", 0.2514, 0.7498, 0.0852], ["Si", 0.4965, 0.0017, 0.086], ["Si", 0.7476, 0.2525, 0.0856], ["Si", 0.4987, 0.4957, 0.0842], ["Si", 0.7523, 0.7495, 0.086], ["Si", 0.1383, 0.3895, 0.0425], ["Si", 0.3799, 0.1292, 0.0393], ["Si", 0.1259, 0.8791, 0.0427], ["Si", 0.3725, 0.6212, 0.0407], ["Si", 0.6273, 0.3767, 0.0377], ["Si", 0.8734, 0.1172, 0.0468], ["Si", 0.6209, 0.8726, 0.045], ["Si", 0.8765, 0.6305, 0.0393], ["Si", 0.0189, 0.2382, 0.0133], ["Si", 0.2259, 0.0269, 0.0006], ["Si", 0.0206, 0.7442, 0.9969], ["Si", 0.2292, 0.5356, 0.9901], ["Si", 0.5325, 0.223, 0.994], ["Si", 0.7325, 0.0081, 0.003], ["Si", 0.5197, 0.728, 0.0018], ["Si", 0.7327, 0.526, 0.995], ["O", 0.3181, 0.8351, 0.8823], ["O", 0.8725, 0.7811, 0.7698], ["O", 0.7787, 0.5951, 0.5702], ["O", 0.4452, 0.6161, 0.8792], ["O", 0.1229, 0.1211, 0.4422], ["O", 0.7817, 0.4876, 0.9483], ["O", 0.9583, 0.0854, 0.9236], ["O", 0.2753, 0.5105, 0.9414], ["O", 0.6699, 0.6283, 0.7409], ["O", 0.6128, 0.1177, 0.4534], ["O", 0.3632, 0.5886, 0.7357], ["Al", 0.6453, 0.4026, 0.6657], ["Al", 0.2034, 0.5407, 0.7459], ["O", 0.0285, 0.4143, 0.6565], ["O", 0.4204, 0.0032, 0.7513], ["Al", 0.0283, 0.5688, 0.6658], ["O", 0.8189, 0.4359, 0.7566], ["Al", 0.5209, 0.556, 0.7508], ["O", 0.2139, 0.1817, 0.9091], ["Al", 0.7957, 0.6427, 0.6235], ["O", 0.779, 0.3074, 0.8308], ["O", 0.1665, 0.1998, 0.8194], ["O", 0.8455, 0.8879, 0.8794], ["Al", 0.1728, 0.2839, 0.867], ["Sr", 0.8205, 0.2098, 0.7374], ["Al", 0.8103, 0.4597, 0.8137], ["O", 0.1083, 0.9054, 0.6197], ["Al", 0.4824, 0.8875, 0.7184], ["Al", 0.528, 0.2542, 0.5781], ["Sr", 0.4461, 0.9178, 0.8236], ["O", 0.3802, 0.2575, 0.7784], ["O", 0.4684, 0.4907, 0.4786], ["Al", 0.0072, 0.7453, 0.7395], ["Al", 0.1909, 0.2524, 0.5734], ["O", 0.2947, 0.3974, 0.8577], ["O", 0.4246, 0.9811, 0.48], ["O", 0.1663, 0.6006, 0.6932], ["O", 0.628, 0.633, 0.9857], ["O", 0.9176, 0.8236, 0.5541], ["O", 0.1049, 0.6482, 0.7718], ["Al", 0.6947, 0.7767, 0.771], ["Al", 0.68, 0.8973, 0.6682], ["O", 0.2231, 0.5055, 0.5138], ["O", 0.4644, 0.1938, 0.6962], ["O", 0.1164, 0.6087, 0.441], ["O", 0.9756, 0.8022, 0.9508], ["O", 0.7551, 0.0302, 0.6543], ["Al", 0.2635, 0.0231, 0.9026], ["O", 0.0349, 0.3157, 0.8908], ["Sr", 0.8471, 0.6467, 0.8996], ["O", 0.7231, 0.7678, 0.6428], ["Al", 0.2131, 0.866, 0.6654], ["O", 0.4367, 0.3752, 0.5565], ["Al", 0.3931, 0.4637, 0.6046], ["Al", 0.4155, 0.3575, 0.8218], ["Sr", 0.8211, 0.2899, 0.9131], ["O", 0.1805, 0.0898, 0.7515], ["O", 0.1632, 0.7222, 0.563], ["Al", 0.694, 0.931, 0.8682], ["O", 0.7468, 0.2624, 0.4876], ["O", 0.6227, 0.1636, 0.7758], ["Al", 0.117, 0.0431, 0.8137], ["O", 0.2916, 0.7453, 0.6378], ["Al", 0.9075, 0.9389, 0.9295], ["Al", 0.3189, 0.7475, 0.5805], ["Al", 0.0594, 0.6219, 0.8252], ["O", 0.9333, 0.6326, 0.7067], ["O", 0.9644, 0.0131, 0.8009], ["Al", 0.2965, 0.5416, 0.8872], ["Al", 0.4411, 0.0745, 0.6576], ["Al", 0.5091, 0.1691, 0.895], ["O", 0.1927, 0.637, 0.8576], ["O", 0.5076, 0.2469, 0.943], ["O", 0.3799, 0.517, 0.6574], ["O", 0.4922, 0.4866, 0.8018], ["O", 0.6979, 0.2343, 0.5748], ["Al", 0.4141, 0.3612, 0.684], ["Al", 0.3967, 0.0194, 0.5339], ["Al", 0.5526, 0.6099, 0.8354], ["Al", 0.8951, 0.8788, 0.8194], ["O", 0.5298, 0.1362, 0.618], ["O", 0.7502, 0.014, 0.526], ["Al", 0.4481, 0.768, 0.9062], ["Al", 0.1783, 0.8194, 0.8529], ["O", 0.2353, 0.7514, 0.4828], ["Al", 0.2168, 0.247, 0.7657], ["Al", 0.32, 0.6461, 0.6825], ["O", 0.1091, 0.8582, 0.7128], ["Al", 0.6968, 0.1571, 0.6286], ["O", 0.7202, 0.8922, 0.8133], ["O", 0.3322, 0.8223, 0.7118], ["O", 0.729, 0.269, 0.6676], ["O", 0.1721, 0.4011, 0.7675], ["Al", 0.8579, 0.9147, 0.5101], ["Sr", 0.8715, 0.388, 0.5368], ["Al", 0.1919, 0.0432, 0.6095], ["Al", 0.1569, 0.3234, 0.6518], ["O", 0.4056, 0.0619, 0.8795], ["Al", 0.6567, 0.209, 0.8279], ["O", 0.255, 0.3678, 0.6072], ["O", 0.5399, 0.7228, 0.7939], ["O", 0.7916, 0.7684, 0.4868], ["O", 0.1184, 0.636, 0.9836], ["Al", 0.0648, 0.2016, 0.9327], ["O", 0.6539, 0.0942, 0.8707], ["O", 0.5111, 0.1407, 0.5361], ["O", 0.1226, 0.1398, 0.9901], ["O", 0.0023, 0.4102, 0.4666], ["O", 0.22, 0.8935, 0.7995], ["O", 0.1432, 0.9785, 0.8667], ["O", 0.6441, 0.1227, 0.9888], ["O", 0.5205, 0.3688, 0.6298], ["O", 0.4522, 0.7771, 0.9598], ["Al", 0.1394, 0.3764, 0.4946], ["Al", 0.3832, 0.4959, 0.5231], ["Al", 0.8556, 0.6826, 0.5322], ["O", 0.5175, 0.9368, 0.667], ["O", 0.9689, 0.667, 0.6245], ["O", 0.5788, 0.8293, 0.8818], ["O", 0.97, 0.9597, 0.4756], ["O", 0.6418, 0.8653, 0.7261], ["O", 0.2878, 0.0155, 0.6543], ["O", 0.6357, 0.6236, 0.4482], ["O", 0.9713, 0.2945, 0.9688], ["O", 0.2583, 0.295, 0.4711], ["Al", 0.7968, 0.5529, 0.7191], ["O", 0.0185, 0.7755, 0.8396], ["Al", 0.2343, 0.9358, 0.746], ["O", 0.3745, 0.8895, 0.5658], ["O", 0.2603, 0.9727, 0.9549], ["Al", 0.4796, 0.1576, 0.7504], ["O", 0.7543, 0.5231, 0.6631], ["O", 0.942, 0.5248, 0.8366], ["Al", 0.1394, 0.6479, 0.5118], ["O", 0.0811, 0.304, 0.5394], ["O", 0.2673, 0.1078, 0.5633], ["O", 0.7061, 0.5669, 0.8397], ["O", 0.5248, 0.2778, 0.8522], ["Al", 0.0361, 0.783, 0.5905], ["O", 0.2606, 0.3138, 0.6941], ["O", 0.5459, 0.4286, 0.7118], ["O", 0.3889, 0.5992, 0.5697], ["O", 0.7714, 0.9432, 0.959], ["O", 0.1206, 0.1855, 0.621], ["Al", 0.6695, 0.1452, 0.5199], ["O", 0.9848, 0.6033, 0.5183]]}, "definitions": "The barrier for holes is the channel's valence edge less the insulator's, and that for electrons is the insulator's conduction edge less the channel's. By our own rule, the glass's valence edge passes over one filled level for every 20 anions, which in oxides usually puts it 0.2 to 0.7 eV under the highest, and with nitrogen can put it further. Its conduction edge passes over up to as many empty levels that are spread over fewer than ten atoms.", "run_times": ["r²SCAN and HSE06 on the channel's crystal in our DFT code (8 atoms): 26 s on 16 vCPUs (Intel Xeon).", "melt, quench and vibrations of the glass with PET-MAD, 6 runs (120 atoms): 1,367 to 4,129 s each on 4 vCPUs (AMD EPYC, Intel Xeon).", "r²SCAN relaxation of the glass in our DFT code, 6 runs (120 atoms): 89 to 369 s each on 16 vCPUs (AMD EPYC, Intel Xeon).", "levels of the glass in our DFT code, once with HSE06 and twice with dielectric-dependent PBE0, 6 runs (120 atoms): 145 to 418 s each on 16 vCPUs (AMD EPYC, Intel Xeon).", "melt and quench of the insulator on the channel with PET-MAD, 10 runs (234 atoms): 518 to 1,430 s each on 16 vCPUs (AMD EPYC, Intel Xeon).", "r²SCAN relaxation of the stack in our DFT code, 10 runs (234 atoms): 110 to 267 s each on 16 vCPUs (Intel Xeon)."]}